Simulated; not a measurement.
{"formula": "YSiBO5", "space_group": "P3_1", "property": "band gap under pressure", "method": {"name": "r²SCAN, from cells of slightly less and more volume with the shape and atoms relaxed, at 0 K", "program": "dft", "known_error": "In our tests of r²SCAN on nine mostly stiff crystals without moments, the gap's dE/d ln V was on average 1.0 eV from the measured one and its dE/dP 7 meV per GPa, though a soft crystal's error per GPa can be many times that."}, "notes": ["The remaining notes are on the crystal's structure and ground state.", "The gap in r²SCAN is typically 20 to 30% too narrow, by our tests."], "caution": "The crystal's structure or ground state is in some doubt; see the notes after the results.", "values": {"gap_slope_with_pressure_meV_per_GPa": 26.0, "gap_slope_with_log_volume_eV": -4.41, "least_direct_gap_slope_with_log_volume_eV": -4.09, "hydrostatic_bulk_modulus_GPa": 170}, "structure": {"cell": {"a": 6.661, "c": 6.535}, "sites": [["Y", "3a", 0.0011, 0.4217, 0], ["Si", "3a", 0.001, 0.4265, 0.4972], ["B", "3a", 0.1183, 0.1005, 0.3655], ["O", "3a", 0.0749, 0.0149, 0.5719], ["O", "3a", 0.1424, 0.3376, 0.3482], ["O", "3a", 0.1501, 0.613, 0.67], ["O", "3a", 0.359, 0.1615, 0.3066], ["O", "3a", 0.5189, 0.3803, 0.6622]], "relaxed_in": "r²SCAN", "starting_structure": "a guess, made by putting other elements into another crystal's structure, and relaxing or resizing it with learned potentials"}, "ground_state": {"method": "r²SCAN", "program": "dft", "energy_above_hull_meV_per_atom": 18, "band_gap_eV": 6.04, "magnetic_order": "none"}, "notes_on_the_results": {"notes": ["With 2% less and more volume (steps of 0.02 in ln V), and the shape and atoms relaxed, the pressure changes by +3.54 and −3.25 GPa, which is a bulk modulus of 170 GPa. Each 1% of volume changes a by 0.35% and c by 0.31%.", "The r²SCAN gap changes by +86 meV when squeezed and by −91 meV when stretched, so dE/d ln V is −4.41 eV and dE/dP is 26.0 meV per GPa.", "The least direct gap changes by +79 meV when squeezed and by −85 meV when stretched, so its dE/d ln V is −4.09 eV and its dE/dP is 24.1 meV per GPa.", "The remaining notes are on the crystal's structure and ground state.", "Learned potentials relaxed some other structures of this formula and put them higher, and DFT didn't calculate them, so one may still be lower."]}, "run_times": {"this_property": ["r²SCAN relaxation in a fixed cell, 5 runs (24 atoms, 180 k-points): from 18 s (3 steps) to 31 s (6 steps) on 16 vCPUs (AMD EPYC), summing to 1.9 min.", "r²SCAN single point with band energies, 3 runs (24 atoms, 4×4×4 k-mesh): from 8 s (bands at 22 k-points) to 12 s (bands at 39 k-points) on 16 vCPUs (AMD EPYC), summing to 29 s.", "Together these used 38 vCPU-minutes."]}}